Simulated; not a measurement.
{"formula": "KNaIrBr6", "space_group": "P312", "property": "plasma frequency and Fermi velocity", "method": {"name": "r²SCAN+rVV10", "program": "The DFT code and BoltzTraP2 26.3.1", "known_error": "In our tests on 28 metals, its plasma frequencies missed the measured ones by 13% in the median and were mostly too high, most of all in the magnets Fe and FeSn, at 1.7 and 2.6 times the measured."}, "notes": ["BoltzTraP2 interpolated the bands from 650 irreducible k-points. The sums over the Fermi surface are at 300 K, without spin–orbit coupling. The plasma frequency is Drude's, unscreened. All electrons are taken to have one mean free path λ, which isn't calculated. Correlations that make electrons heavier are left out.", "These are the figures of the magnetic order that is given, and can change much with that order.", "The remaining notes are on the crystal's structure and ground state.", "Without a U, r²SCAN+rVV10 can turn an insulating oxide or halide with moments into a metal.", "The magnetic orders were compared without spin–orbit coupling, which is strong on Ir, and can change which is lowest.", "r²SCAN+rVV10 can give a metal moments that are too large, or that the real one lacks, and can choose the wrong order."], "caution": "The crystal's structure or ground state is in some doubt; see the notes after the results.", "structure": {"cell": {"a": 7.13, "c": 6.494}, "sites": [["K", "1a", 0, 0, 0], ["Na", "1d", "1/3", "2/3", 0.5], ["Ir", "1f", "2/3", "1/3", 0.5], ["Br", "6l", 0.3894, 0.0445, 0.7214]], "relaxed_in": "r²SCAN+rVV10", "starting_structure": "a calculated one from the Alexandria database"}, "values": {"plasma_frequency_eV": 0.8, "rms_fermi_velocity_1e5_m_per_s": 1.26, "resistivity_times_mean_free_path_1e-16_ohm_m2": 101, "lowest_plasma_frequency_eV": 0.65, "highest_plasma_frequency_eV": 1.03, "resistivity_times_mean_free_path_along_best_axis_1e-16_ohm_m2": 64.0, "resistivity_times_mean_free_path_along_worst_axis_1e-16_ohm_m2": 143, "spin_polarisation_of_current_percent": -100}, "ground_state": {"method": "r²SCAN+rVV10", "program": "dft", "energy_above_hull_meV_per_atom": 90, "magnetic_order": "ferromagnetic", "kind_of_order_is_decided_in_this_method": false}, "notes_on_the_results": {"notes": ["The plasma frequency is 0.65 eV in the ab plane and 1.03 along c, with a root mean square of 0.80.", "The resistivity times λ is 143 × 10⁻¹⁶ Ω m² in the ab plane and 64.0 along c, with a harmonic mean of 101.", "The mean plasma frequency is 0.02 eV for the majority spin and 0.80 eV for the minority spin, which add in squares. In these sums the two spins have 0.00 and 0.49 states per eV and atom. With one relaxation time, the current's spin polarisation is 100%, in favour of the minority spin.", "The remaining notes are on the crystal's structure and ground state.", "The magnetic order is undecided, since the lowest states are too close to rank with confidence.", "The Ir ions lie on a symmetry axis and, by a rough count from the net moment, may have their d level partly filled. Uniform strains that split it led to no clearly lower state, but no run started from a Jahn–Teller distortion that alternates from ion to ion. So r²SCAN+rVV10 could have missed a gap that needs such a distortion, or an order of the orbitals or charges.", "Spin–orbit coupling takes the ground state's density of states at the Fermi level from 0.51 to 0.39 per eV per atom.", "Spin–orbit coupling takes the ground state's largest spin moment from 0.49 to 0.16 μB."]}, "run_times": {"this_property": ["r²SCAN+rVV10 single point with band energies, 7 runs (9 atoms, 384 k-points, spin-polarised): from 18 s (bands at 100 k-points) to 2.7 min (bands at 650 k-points) on 16 vCPUs, summing to 8.2 min.", "BoltzTraP2, band interpolation and Boltzmann transport, 4 runs (9 atoms): from 4 s (5 bands, 44 irreducible k-points) to 7 s (6 bands, 650 irreducible k-points) on 4 vCPUs (AMD EPYC), summing to 20 s.", "Together these used 2.2 vCPU-hours."]}}